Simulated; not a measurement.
{"formula": "SnSe2", "space_group": "P-3m1", "property": "point defect", "of": {"defect": "interstitial H"}, "method": {"name": "HSE06 supercell at one k-point, with the atoms held where r²SCAN+rVV10 left them after a search in PBEsol, and corrected for its size", "program": "VASP 6.6.1, with our DFT code for the band gap and the permittivities, and pydefect 0.10.1 for the correction", "known_error": "Hydrogen's levels were 0.09 eV from measured ones on average in eight semiconductors."}, "notes": ["Charges from +1 to −1 were calculated, in a supercell of 54 atoms whose images lie 11.5 Å apart. There, at one mean-value k-point, away from Γ, VASP relaxed ten defect structures with PBEsol, and then, with r²SCAN+rVV10, the best at each charge that the defect held. A relaxation stops, often at its first step in the second functional, once it is predicted to gain under 4 meV more in the first or 8 meV in the second, and that gain is counted. One that runs out of steps may have up to 50 meV left. The size correction (after Kumagai and Oba) uses a static permittivity of 8 to 21 by axis.", "Only the nearest neighbours are listed, so longer bonds may be left out.", "A shallow level's depth isn't the hybrid's own, since the model takes its mass and permittivity from the study in r²SCAN."], "caution": "Some of these results are doubtful; see the notes after them.", "values": {"host_band_gap_eV": 1.3, "stable_charges": [1, 0], "transition_levels": [{"charges": "+1/0", "above_valence_band_eV": 1.28, "below_conduction_band_eV": 0.02, "kind": "shallow donor"}]}, "structure": {"cell": {"a": 3.825, "c": 6.232}, "sites": [["Sn", "1a", 0, 0, 0], ["Se", "2d", "1/3", "2/3", 0.2529]], "relaxed_in": "r²SCAN+rVV10", "starting_structure": "a measured one from the Crystallography Open Database"}, "ground_state": {"method": "r²SCAN+rVV10", "program": "our DFT code", "energy_above_hull_meV_per_atom": 0, "magnetic_order": "none"}, "notes_on_the_results": {"notes": ["VASP then ran HSE06 on two of the defect's structures and on the perfect cell, with the atoms held. Those are the states that were stable in r²SCAN or might become so, and the hybrid hasn't tested any other charge. The valence-band top is the perfect cell's highest level, moved by r²SCAN's step from its k-point to the true top, and the gap of 1.3 eV is HSE06's by our DFT code. These values leave out spin–orbit coupling, which narrows the ground state's gap by 0.03 eV.", "As the Fermi level rises through the gap, the defect's charge goes from +1 to 0. (+1/0) is shallow: no deeper state of its electron was found, and a hydrogen-like model with a calculated band mass of 0.34 free-electron masses binds it by roughly 0.02 eV. No negative state was found to be stable in the gap.", "Counting from the valence-band top, the study from r²SCAN+rVV10's energies, in the same gap, has (+1/0) shallow, about 0.02 eV from the conduction-band bottom by a hydrogen-like model.", "At a charge of +1, it has 1 Se at 1.55 Å.", "In HSE06 some of the charge is in a band at a charge of 0, so that state is left out.", "These further numbers aren't settled. A state at a charge of 0 isn't counted, since some of the charge is in a band. If it is counted, then by HSE06's own states, at +1 and 0, (+1/0) lies 0.17 eV inside the conduction band. The energy of so spread an electron depends on the cell. At its one k-point, the perfect crystal's lowest empty level lies 0.31 eV above the conduction-band bottom, and the electron gains up to 0.09 eV by exchange with itself.", "The remaining notes are on the crystal's structure and ground state.", "At its size, the gap in r²SCAN+rVV10 is typically 20 to 40% too narrow, by our tests, and can be under half the real one."]}, "run_times": {"this_property": ["Our DFT code, r²SCAN single point, 2 runs (3 atoms): 4 s (144 k-points) and 5 s (576 k-points) on 4 vCPUs (AMD EPYC).", "Our DFT code, r²SCAN single point with band energies, 4 runs (3 atoms): from 4 s (320 k-points, bands at 36 k-points) to 6 s (320 k-points, bands at 192 k-points) on 4 vCPUs (AMD EPYC), summing to 19 s.", "Our DFT code, HSE06 single point with band energies (3 atoms, 240 k-points, bands at 5 k-points): 42 s on 16 vCPUs (AMD EPYC).", "Our DFT code, r²SCAN DFPT Γ-point phonons, permittivity and Born charges with their ground state (3 atoms, 320 k-points, 320-point k-mesh for the density and further k-points of its own for the field's response): 48 s on 4 vCPUs (AMD EPYC).", "pydefect, finite-size charge corrections, 11 runs: 2 to 3 s each on 4 vCPUs, summing to 23 s.", "Its runs, timed or not, include those on the perfect crystal, and the semilocal search for the defect's structures."]}}